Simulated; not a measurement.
{"formula": "PbSn2Se3", "space_group": "P-3m1", "property": "band gap", "method": {"name": "HSE06, without phonons or spin–orbit coupling, but for the values that name the coupling", "program": "dft", "known_error": "In our tests HSE06 closed several narrow gaps, of up to 0.3 eV, and an optical one of 0.75 eV. A zero can also be false where the real crystal has a lower symmetry."}, "notes": ["The calculation keeps the crystal's symmetry, so it could miss a gap that needs orbitals or charges to order, or atoms to pair.", "The change that spin–orbit coupling makes to the gap is from HSE06 made self-consistent with it.", "A gap that the coupling opens usually lies between inverted bands.", "The remaining notes are on the crystal's structure and ground state.", "The ground state's two gaps alone don't show whether spin–orbit coupling has inverted the bands."], "caution": "The crystal's structure or ground state is in some doubt; see the notes after the results.", "structure": {"cell": {"a": 4.268, "c": 10.456}, "sites": [["Pb", "1a", 0, 0, 0], ["Sn", "2d", "1/3", "2/3", 0.3364], ["Se", "1b", 0, 0, 0.5], ["Se", "2d", "1/3", "2/3", 0.8262]], "relaxed_in": "r²SCAN+rVV10", "starting_structure": "a calculated one from the Materials Project"}, "values": {"band_gap_eV": 0.0, "band_gap_with_spin_orbit_eV": 0.22}, "ground_state": {"method": "r²SCAN+rVV10", "program": "dft", "energy_above_hull_meV_per_atom": 31, "band_gap_eV": 0.0, "band_gap_with_spin_orbit_eV": 0.26, "magnetic_order": "none"}, "notes_on_the_results": {"notes": ["The bands touch, cross or nearly do, so any gap is under 0.05 eV.", "The band edges aren't followed once the gap has closed, so how far the bands overlap or have crossed is unknown.", "The remaining notes are on the crystal's structure and ground state.", "The ground state's bands, in r²SCAN+rVV10, touch or overlap only slightly, and that functional can close a real gap."]}, "run_times": {"this_property": ["HSE06 single point with band energies (6 atoms, 144 k-points, bands at 6 k-points): 30 s on 16 vCPUs (Intel Xeon).", "HSE06+SOC single point with band energies, 5 runs (6 atoms, 144 k-points): from 2.5 min (bands at 1 k-point) to 7.6 min (bands at 19 k-points) on 16 vCPUs, summing to 29 min.", "Together these used 7.9 vCPU-hours."]}}